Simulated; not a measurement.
{"material": "amorphous SiO₂/largely crystalline HfO₂ with an oxide layer of 75% B and 25% Sm", "family": "dipole layers between amorphous silica and largely crystalline hafnia", "design": {"dopant": "Sm", "codopant": "B", "share": 75}, "added_cations_1e14_per_cm2": {"B": 5.44, "Sm": 1.81}, "method": "Learned potentials made this structure. NEP89 quenched the two films, and PET-MAD relaxed them, and then, with every mass set to 25 u, melted the middle of the stack at 5000 K, held it at 3200 K for 4.5 ps, cooled it to 1400 K in 9 ps and then to 100 K, and relaxed it. r²SCAN in our DFT code at 500 eV (PAW, Γ point, dipole correction) then relaxed it for up to 12 steps, towards 0.12 eV/Å. Atoms tagged 0 stayed where the potentials put them, and those tagged 2 moved as one body. The undoped stacks' and crystalline oxides' values were calculated beforehand in our DFT code, with the same PAW files. A threshold shift is the vacuum step of a blank, which is the same stack with a layer of HfO₂, less this stack's. The learned potential is poor for open 4f shells, so it melted Y in place of Sm, and only the DFT relaxation tells the two apart. There Sm is trivalent, with its 4f electrons held in the core, so their levels are left out of the gap.", "check_against_measurements": "This method missed its check: for six elements, differences between mean shifts were 0.32 V off, where 0.25 was allowed and predicting no change gives 0.44. That supports a large change's direction, and not its size. The other quantities are unchecked. No measured shift was compared for B. No measured shift was compared for Sm.", "limits": "There is no silicon channel, gate metal or fixed charge, and the layer was put at the interface by hand. The potentials have no explicit long-range electrostatics. PET-MAD's energies favour large dipoles more than r²SCAN's do, so it probably exaggerates differences between layers. The slab's free faces can set its gap. The melt's height is fixed by an assumed volume for each oxide, which the added thickness mostly repeats.", "note": "This is one small glass. Its step scatters from glass to glass by 0.6 to 1.2 V, depending on the layer, so only the mean of many is a prediction. A state's shares are as our DFT code divides it among the atoms, and another division would give other shares.", "caution": "Some of these results are doubtful; see the notes after them.", "zero_of_the_shifts": "The blank only adds HfO₂ to HfO₂, which should shift nothing, yet its vacuum step lies 0.26 ± 0.05 V from that of the stack with no layer, for an unknown cause. So the zero of these shifts is unsure by about that much, and those from the blank were mostly more negative than the measured ones. This layer's mean shift is negative from the blank and positive from the stack with no layer, so the calculation doesn't show which way it moves a threshold.", "threshold_shift_of_all_cells_V": {"mean": -0.208, "standard_error": 0.078, "cells": 127, "mean_from_the_stack_with_no_layer": 0.052}, "r2SCAN": {"vacuum_step_hafnia_less_silica_eV": -1.128, "slab_gap_eV": 4.457, "highest_filled_state_shares": {"Si": 0.0, "O": 0.95, "Hf": 0.03, "B": 0.01, "Sm": 0.01}, "lowest_empty_state_shares": {"Si": 0.0, "O": 0.39, "Hf": 0.61, "B": 0.0, "Sm": 0.0}, "threshold_shift_V": -0.416, "largest_force_left_eV_per_angstrom": 0.299, "dopants": {"B": {"effective_coordination_number": 3.12, "oxygen_bond_angstrom": 1.395, "share_of_its_oxygens_on_Si": 0.05, "share_of_its_oxygens_on_Hf": 0.89}, "Sm": {"effective_coordination_number": 4.94, "oxygen_bond_angstrom": 2.324, "share_of_its_oxygens_on_Si": 0.2, "share_of_its_oxygens_on_Hf": 0.7}}, "Si_O_Si_bridges": 47, "oxygens_on_one_Si": 2, "O_O_bonds": 0}, "structure_from_the_learned_potentials": {"cell_angstrom": [10.5, 10.5, 29.0], "elements": "Si O Si Si Si O O O O Si O O Si O O O O O Si O O Si O O Si Si O Si O Si O O O O Si O O Si O Si O O O Si Si O Si Si Si O Si O O O Si O O O O O O O O Si O O O O O Si O O Hf O Hf O O O O O O Hf O O O Hf Hf O Hf O O Hf Hf Hf O O Hf O Hf O O Hf Hf Hf O Hf O O O Hf O O Hf Hf Hf O O O O O O Hf O O Hf O O O O O O O O O O Hf O O Hf Hf O O O O B O O B O O B Sm O B O O B O O B Sm O O O", "tags": "00001001110001000001110011011001110110111000011011000011100110111100100022121212221221212222211121112112212222112212212112211122222111111211111111111111111111111111", "positions_angstrom": [[8.664, 9.329, 6.351], [10.185, 8.838, 6.29], [7.684, 6.596, 6.204], [7.259, 2.282, 8.63], [7.827, 8.788, 11.751], [2.057, 10.131, 6.272], [5.978, 1.662, 7.837], [2.708, 5.421, 11.272], [4.348, 7.322, 12.052], [2.842, 2.407, 9.171], [9.453, 3.037, 5.358], [3.985, 9.291, 7.748], [4.941, 5.082, 6.378], [10.153, 0.061, 9.697], [10.035, 4.465, 7.607], [1.264, 8.725, 8.336], [8.048, 9.364, 7.871], [1.68, 3.224, 8.404], [7.469, 8.053, 8.671], [3.635, 9.721, 12.715], [3.581, 7.283, 9.564], [2.062, 9.965, 12.309], [6.226, 5.941, 5.861], [8.746, 0.332, 5.741], [5.319, 4.362, 9.269], [3.953, 6.341, 10.84], [8.416, 2.32, 7.515], [9.048, 0.851, 10.659], [4.231, 3.184, 9.345], [5.539, 1.998, 6.291], [4.389, 0.881, 6.02], [0.418, 6.227, 12.395], [0.088, 8.066, 10.552], [7.754, 1.309, 9.792], [3.386, 0.126, 7.062], [2.396, 2.153, 10.697], [0.462, 4.929, 10.058], [2.026, 5.938, 6.225], [8.452, 10.259, 11.701], [4.806, 8.877, 11.937], [6.809, 3.732, 9.206], [6.88, 1.986, 5.368], [7.811, 8.13, 5.603], [4.512, 8.522, 9.049], [0.859, 4.606, 8.521], [9.595, 2.069, 11.509], [2.184, 2.415, 12.256], [1.22, 8.806, 6.715], [1.157, 5.101, 11.503], [5.194, 5.349, 10.539], [9.922, 4.499, 5.978], [8.8, 5.603, 5.582], [1.813, 5.718, 7.826], [5.887, 7.891, 8.53], [10.479, 7.784, 12.15], [1.08, 3.687, 12.382], [6.353, 8.907, 12.457], [4.932, 5.23, 7.981], [3.539, 5.602, 5.759], [1.966, 9.839, 10.684], [1.648, 0.976, 12.832], [0.9, 5.006, 5.461], [4.817, 9.403, 10.388], [0.725, 9.332, 9.746], [7.764, 8.131, 10.257], [8.923, 7.917, 12.603], [4.967, 3.49, 6.067], [1.839, 7.519, 5.972], [1.01, 8.839, 12.884], [8.409, 1.913, 5.944], [7.998, 6.759, 7.819], [3.024, 1.074, 8.305], [6.228, 5.233, 22.117], [7.34, 3.483, 21.826], [4.627, 10.338, 19.555], [10.061, 10.481, 21.629], [3.365, 3.245, 15.519], [7.67, 1.734, 23.64], [5.159, 3.15, 17.874], [4.862, 1.731, 23.592], [10.06, 3.476, 21.624], [3.564, 10.48, 23.215], [1.14, 6.855, 17.886], [2.092, 10.48, 21.823], [7.342, 10.485, 21.827], [9.053, 3.114, 16.514], [0.976, 1.73, 22.106], [3.545, 5.35, 19.069], [0.978, 8.73, 22.108], [2.42, 8.732, 23.638], [2.419, 1.733, 23.631], [8.816, 3.481, 23.213], [0.978, 5.229, 22.106], [9.688, 3.468, 19.588], [8.745, 1.64, 20.104], [7.824, 3.458, 18.482], [6.229, 8.735, 22.115], [7.144, 1.725, 16.459], [10.381, 6.732, 19.468], [10.287, 4.174, 17.78], [4.812, 10.483, 21.632], [4.69, 6.992, 19.448], [7.378, 5.536, 18.409], [8.815, 10.483, 23.215], [7.672, 5.232, 23.642], [1.681, 8.785, 17.854], [10.114, 1.732, 23.585], [4.862, 5.232, 23.591], [2.09, 6.98, 21.824], [6.226, 1.734, 22.116], [5.591, 0.307, 17.885], [5.97, 7.049, 17.76], [3.564, 6.98, 23.216], [3.562, 3.48, 23.215], [10.155, 0.26, 19.347], [10.059, 6.98, 21.625], [4.862, 8.73, 23.588], [3.786, 0.309, 15.869], [2.419, 5.23, 23.637], [0.162, 3.479, 15.357], [6.01, 5.347, 19.886], [8.818, 6.981, 23.216], [7.672, 8.737, 23.642], [3.295, 1.47, 19.781], [4.126, 3.466, 19.472], [5.289, 2.457, 14.505], [4.811, 6.981, 21.632], [10.114, 5.229, 23.581], [4.811, 3.481, 21.633], [2.091, 3.482, 21.82], [10.114, 8.726, 23.584], [7.848, 4.936, 16.458], [3.448, 8.657, 18.954], [8.64, 7.501, 18.205], [1.606, 0.382, 18.411], [6.549, 8.226, 16.112], [0.779, 5.083, 20.061], [7.34, 6.984, 21.832], [7.333, 1.399, 18.621], [4.941, 1.836, 16.372], [5.795, 8.724, 20.041], [8.219, 9.862, 18.776], [0.836, 1.94, 19.936], [7.261, 6.736, 15.055], [7.848, 0.785, 15.604], [0.574, 8.713, 19.913], [3.45, 2.943, 13.076], [2.052, 1.64, 19.026], [8.804, 5.416, 19.748], [10.128, 9.308, 17.629], [8.927, 8.856, 18.133], [1.693, 4.304, 16.81], [2.557, 8.799, 16.111], [4.02, 2.93, 14.335], [8.247, 4.612, 14.195], [7.569, 9.952, 15.696], [3.706, 9.46, 15.784], [5.919, 1.634, 20.036], [2.364, 2.858, 18.264], [7.778, 5.45, 15.14], [9.534, 3.011, 13.429], [9.497, 1.608, 17.789], [4.828, 8.696, 15.463], [8.785, 1.488, 14.894]]}, "structure_after_r2SCAN": {"cell_angstrom": [10.5, 10.5, 29.0], "elements": "Si O Si Si Si O O O O Si O O Si O O O O O Si O O Si O O Si Si O Si O Si O O O O Si O O Si O Si O O O Si Si O Si Si Si O Si O O O Si O O O O O O O O Si O O O O O Si O O Hf O Hf O O O O O O Hf O O O Hf Hf O Hf O O Hf Hf Hf O O Hf O Hf O O Hf Hf Hf O Hf O O O Hf O O Hf Hf Hf O O O O O O Hf O O Hf O O O O O O O O O O Hf O O Hf Hf O O O O B O O B O O B Sm O B O O B O O B Sm O O O", "tags": "00001001110001000001110011011001110110111000011011000011100110111100100022121212221221212222211121112112212222112212212112211122222111111211111111111111111111111111", "positions_angstrom": [[8.664, 9.329, 6.351], [10.185, 8.838, 6.29], [7.684, 6.596, 6.204], [7.259, 2.282, 8.63], [7.878, 8.9, 11.739], [2.057, 10.131, 6.272], [5.978, 1.662, 7.837], [2.706, 5.504, 11.388], [4.479, 7.385, 12.037], [2.843, 2.404, 9.173], [9.453, 3.037, 5.358], [3.985, 9.291, 7.748], [4.941, 5.082, 6.378], [10.089, -0.087, 9.491], [10.035, 4.465, 7.607], [1.264, 8.725, 8.336], [8.048, 9.364, 7.871], [1.68, 3.224, 8.404], [7.469, 8.053, 8.671], [3.618, 9.752, 12.643], [3.58, 7.302, 9.602], [2.036, 9.909, 12.274], [6.226, 5.941, 5.861], [8.746, 0.332, 5.741], [5.312, 4.364, 9.275], [3.966, 6.371, 10.888], [8.416, 2.32, 7.515], [9.122, 0.827, 10.436], [4.23, 3.186, 9.33], [5.539, 1.998, 6.291], [4.389, 0.881, 6.02], [0.36, 6.167, 12.418], [0.086, 8.001, 10.555], [7.718, 1.253, 9.758], [3.386, 0.126, 7.062], [2.47, 2.109, 10.712], [0.531, 4.908, 10.079], [2.026, 5.938, 6.225], [8.614, 10.362, 11.688], [4.849, 8.964, 11.895], [6.807, 3.729, 9.208], [6.88, 1.986, 5.368], [7.811, 8.13, 5.603], [4.512, 8.522, 9.049], [0.859, 4.606, 8.521], [9.853, 2.043, 11.112], [2.208, 2.342, 12.267], [1.22, 8.806, 6.715], [1.164, 5.048, 11.564], [5.171, 5.344, 10.547], [9.922, 4.499, 5.978], [8.8, 5.603, 5.582], [1.813, 5.718, 7.826], [5.887, 7.891, 8.53], [10.468, 7.721, 12.156], [1.174, 3.625, 12.42], [6.397, 9.109, 12.41], [4.932, 5.23, 7.981], [3.539, 5.602, 5.759], [1.902, 9.83, 10.658], [1.536, 0.91, 12.78], [0.9, 5.006, 5.461], [4.824, 9.458, 10.342], [0.698, 9.258, 9.729], [7.775, 8.239, 10.25], [8.92, 7.976, 12.588], [4.967, 3.49, 6.067], [1.839, 7.519, 5.972], [1.03, 8.766, 12.871], [8.409, 1.913, 5.944], [7.998, 6.759, 7.819], [3.024, 1.074, 8.305], [6.26, 3.532, 22.001], [7.372, 1.782, 21.71], [4.736, 8.63, 19.428], [10.093, 8.78, 21.513], [3.515, 2.009, 15.556], [7.702, 0.033, 23.524], [5.269, 1.276, 17.806], [4.893, 0.029, 23.476], [10.092, 1.775, 21.508], [3.596, 8.779, 23.099], [1.23, 5.215, 17.795], [2.124, 8.778, 21.707], [7.373, 8.784, 21.711], [9.142, 1.609, 16.411], [1.008, 0.029, 21.99], [3.605, 3.602, 18.796], [1.01, 7.029, 21.992], [2.451, 7.03, 23.522], [2.451, 0.032, 23.516], [8.848, 1.779, 23.097], [1.01, 3.528, 21.991], [9.647, 1.81, 19.513], [8.714, -0.056, 19.907], [7.839, 1.864, 18.339], [6.261, 7.033, 21.999], [7.078, 0.275, 16.23], [10.426, 5.066, 19.391], [10.351, 2.497, 17.771], [4.844, 8.782, 21.516], [4.708, 5.287, 19.342], [7.424, 3.972, 18.311], [8.847, 8.782, 23.099], [7.704, 3.53, 23.526], [1.749, 7.171, 17.763], [10.145, 0.03, 23.469], [4.894, 3.531, 23.475], [2.122, 5.279, 21.708], [6.257, 0.032, 22.0], [5.774, -1.611, 17.692], [6.002, 5.462, 17.773], [3.596, 5.278, 23.1], [3.594, 1.779, 23.099], [10.142, -1.379, 19.161], [10.091, 5.278, 21.509], [4.894, 7.029, 23.472], [3.892, -1.14, 15.614], [2.451, 3.529, 23.521], [0.147, 2.202, 15.264], [6.024, 3.651, 19.777], [8.85, 5.28, 23.1], [7.704, 7.036, 23.526], [3.332, -0.275, 19.673], [4.195, 1.704, 19.365], [5.243, 1.287, 14.227], [4.843, 5.28, 21.516], [10.146, 3.527, 23.466], [4.843, 1.78, 21.517], [2.123, 1.781, 21.704], [10.146, 7.025, 23.468], [7.939, 3.444, 16.365], [3.493, 6.989, 18.855], [8.764, 5.795, 18.161], [1.614, -1.262, 18.27], [6.572, 7.048, 16.313], [0.851, 3.416, 19.941], [7.372, 5.283, 21.716], [7.301, -0.186, 18.375], [4.951, 0.446, 16.026], [5.83, 7.016, 19.95], [8.217, 8.136, 18.525], [0.849, 0.251, 19.816], [7.44, 5.548, 15.356], [7.872, -0.585, 15.376], [0.621, 7.037, 19.796], [3.491, 2.603, 13.19], [2.088, -0.039, 18.93], [8.833, 3.753, 19.684], [10.201, 7.62, 17.49], [9.02, 7.146, 17.999], [1.859, 3.001, 17.03], [2.624, 7.386, 16.033], [4.082, 2.001, 14.288], [8.298, 3.631, 14.055], [7.634, 8.589, 15.469], [3.781, 8.002, 15.67], [5.954, -0.1, 19.889], [2.445, 1.182, 18.216], [7.894, 4.252, 15.172], [9.553, 1.962, 13.295], [9.441, -0.052, 17.591], [4.896, 7.216, 15.432], [8.787, 0.193, 14.714]]}, "notes_on_the_results": {"known_limit": "Where our DFT code holds a lanthanide's 4f shell in the core, it uses pslibrary's PAW files with an added f projector. That projector was set by agreement with VASP, so a repeat in VASP isn't wholly independent. "}, "run_times": ["melt and quench of 2 cells with the learned potential PET-MAD, 64 runs (164 atoms): 2,184 to 7,458 s each on 4 vCPUs (AMD EPYC, Intel Xeon).", "r²SCAN relaxation in our DFT code, 128 runs (164 atoms): 127 to 865 s each on 16 vCPUs (AMD EPYC, Intel Xeon).", "HSE06 single point in our DFT code, 4 runs (164 atoms): 640 to 742 s each on 16 vCPUs (AMD EPYC, Intel Xeon)."]}